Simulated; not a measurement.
{"molecule": "Si(NEt2)(OMe)3", "what": "The cross section and rate for the ionisation of (diethylamino)trimethoxysilane by electrons, with its polarisability, in the gas", "formula": "C7H19NO3Si", "ligands": {"NEt2": "diethylamido", "OMe": "methoxo"}, "about": "Each species is calculated as one molecule in vacuum, in its lowest form found. Molecules are chosen to fill series, and some have never been made.", "series": ["The ions of Si(OMe)3X, in the gas", "The ions of Si(NEt2)X3, in the gas", "The ions of Si(NEt2)(OMe)ₙ, in the gas"], "method": {"structure": "The lowest form found of the neutral, a singlet, from starts that the learned potential OrbMol-v2 proposed. It was relaxed in ωB97X-D3(BJ), in PySCF.", "cross_section": "The binary-encounter-Bethe (BEB) model of Kim and Rudd (Phys. Rev. A 50, 3954), a formula with no fitted constant, on the binding and kinetic energies of Hartree–Fock orbitals from PySCF 2.15.1. Those are in def2-TZVP. The level with the largest share (99%) of the orbital that ωB97X-D3(BJ)'s ion lacks is moved to ωB97M-V's vertical ionisation energy, as is any that lies above that, and the others keep Hartree–Fock's energies, which are often too deep. The rates depend strongly on those levels, so they're rougher than the peak. It's the total over all the ions that a collision gives, but leaves out excitation followed by autoionisation. Orbitals of like energies are listed together. Atoms beyond Ne have that basis uncontracted, and SBKJC core potentials, after Huo and Kim (Chem. Phys. Lett. 319, 576). Ionisation from those cores is left out.", "on_G₀W₀'s_levels": "The same sum, on ωB97X-D3(BJ)'s orbitals in that basis, with their binding energies from PySCF's G₀W₀ (density-fitted, by analytic continuation), and with no level moved. Each estimates a band of the photoelectron spectrum, without spin–orbit coupling, though beyond about 20 eV a real band often breaks up into satellites. Levels that DFT puts deeper than 40 eV only keep DFT's energies, and are marked so. A level's make-up is Löwdin's, in the free atoms' orbitals.", "dipole_and_polarisability": "ωB97M-V without its VV10 term, in PySCF, with all electrons in x2c-TZVPPall and diffuse functions. The polarisability is the electronic part alone, from the dipole in small static fields."}, "checks_against_measurements": ["On 13 measured peak cross sections of main-group molecules (etchants, CO2 and halides of Si, Ga, Ge and Sn), BEB on Hartree–Fock's levels is off by a mean of 1.54 Å² (20.6%), and it misses the limits that were set beforehand (20% in values, 50% in their differences, and 85% of those with the right sign). Its mean signed error is -9.8%, and its largest is 3.71 Å². Its differences between related molecules are 38% off, and 10 of the 11 that are clearly not zero have the right sign. On those 13, BEB on G₀W₀'s levels is off by 22.7%, and misses the limits too. On 7 more (alcohols, oxides of nitrogen and C2H2), which are too few to judge, the two are off by 12.5% and 20.6%, or 16.1% and 19.5% with a rough value for SiMe4.", "The rates, and the cross sections away from the peak, aren't checked.", "On 240 measured photoelectron bands up to 20 eV, of 50 small closed-shell molecules with no metal (matched in order), G₀W₀ is off by a mean of 0.24 eV (1.6%) and at most 1.0 eV, which passes the limit of 3% that was set beforehand. On 58 measured first bands of closed shells, many with heavy atoms, G₀W₀ is off by a mean of 0.15 eV (1.3%) and at most 0.5 eV, which passes the limit of 3% that was set beforehand. Radicals' aren't checked.", "On 16 measured polarisabilities (of hydrides, halides, three metallocenes and OsO4), ωB97M-V is off by a mean of 0.31 Å³ (3.6%), which passes the limit of 6% that was set beforehand, as do its trends. It had no case like this one, so this counts as unchecked."], "vertical_ionisation_energy_eV": {"ωB97M-V": 8.25, "PBE0-D3(BJ)": 8.04, "r²SCAN-D4": 7.89, "B2GP-PLYP-D3(BJ)": 8.22}, "Hartree–Fock_orbitals_[binding_eV,kinetic_eV,electrons]": [[9.7, 45.3, 2, "moved to the ionisation energy"], [12.1, 52.3, 4], [12.5, 47.1, 4], [12.9, 44.1, 4], [13.1, 33.7, 2], [13.3, 43.0, 2], [13.9, 30.0, 2], [14.0, 34.3, 2], [14.3, 30.7, 2], [15.1, 35.0, 2], [15.6, 29.6, 4], [16.1, 41.8, 4], [16.6, 37.4, 6], [16.9, 36.2, 2], [17.4, 32.8, 2], [18.0, 39.9, 4], [18.3, 31.7, 2], [19.5, 40.0, 2], [21.6, 36.2, 2], [23.3, 35.1, 2], [25.0, 41.3, 6], [26.3, 37.6, 2], [27.8, 36.3, 2], [32.5, 45.7, 2], [36.2, 70.6, 4], [37.2, 64.9, 2], [306.1, 436.0, 14], [422.5, 601.8, 2], [558.9, 794.3, 6]], "BEB_cross_section_Å²": {"10 eV": 0.295, "12 eV": 0.623, "15 eV": 2.36, "20 eV": 7.63, "30 eV": 16.7, "50 eV": 24.9, "70 eV": 27.2, "100 eV": 27.1, "200 eV": 22.1, "500 eV": 13.3, "1000 eV": 8.1}, "its_peak": {"eV": 82, "Å²": 27.5}, "BEB_rate_coefficient_for_Maxwellian_electrons_m³_per_s": {"kT = 2 eV": {"value": 4.9e-16, "with_the_methods'_highest_and_lowest_ionisation_energies": [4.9e-16, 5.7e-16]}, "kT = 3 eV": {"value": 3.9e-15, "with_the_methods'_highest_and_lowest_ionisation_energies": [3.9e-15, 4.3e-15]}, "kT = 5 eV": {"value": 2.8e-14, "with_the_methods'_highest_and_lowest_ionisation_energies": [2.8e-14, 2.9e-14]}, "kT = 10 eV": {"value": 1.6e-13, "with_the_methods'_highest_and_lowest_ionisation_energies": [1.6e-13, 1.7e-13]}}, "on_G₀W₀'s_levels": {"G₀W₀_levels_[binding_eV,kinetic_eV,electrons,make-up]": [[8.6, 47.2, 2, "66% N 2p"], [10.7, 56.6, 4, "72% O 2p"], [11.1, 52.6, 2, "59% O 2p"], [11.4, 53.3, 2, "58% O 2p"], [11.6, 49.5, 2, "49% O 2p, 22% H 1s"], [11.9, 42.5, 2, "34% O 2p, 28% H 1s"], [12.3, 33.4, 2, "46% C 2p, 40% H 1s"], [12.3, 42.1, 2, "31% O 2p, 31% C 2p"], [13.0, 35.0, 2, "72% C 2p"], [13.1, 30.4, 2, "51% C 2p, 40% H 1s"], [13.4, 31.5, 2, "49% C 2p, 35% H 1s"], [14.0, 35.8, 2, "61% C 2p"], [14.6, 30.6, 4, "57% C 2p, 26% H 1s"], [14.9, 39.4, 4, "44% C 2p, 28% O 2p"], [15.3, 39.3, 2, "42% C 2p, 33% O 2p"], [15.5, 34.4, 6, "47% C 2p, 24% O 2p"], [16.0, 34.8, 2, "46% C 2p, 21% O 2p"], [16.4, 40.9, 2, "43% O 2p, 31% C 2p"], [16.6, 36.3, 2, "38% C 2p, 29% O 2p"], [16.7, 31.8, 2, "43% C 2p"], [17.8, 39.3, 2, "31% C 2p, 27% O 2p"], [19.3, 37.1, 2, "27% H 1s, 23% C 2s"], [20.8, 36.2, 2, "36% C 2s, 31% H 1s"], [22.4, 43.0, 6, "38% C 2s, 30% H 1s"], [23.1, 38.4, 2, "42% C 2s, 25% H 1s"], [24.3, 37.3, 2, "58% C 2s, 26% H 1s"], [27.7, 46.4, 2, "41% N 2s, 27% C 2s"], [30.8, 70.8, 4, "66% O 2s"], [31.6, 64.2, 2, "62% O 2s"], [280.1, 435.6, 14, "99% C 1s", "DFT's"], [391.4, 601.3, 2, "100% N 1s", "DFT's"], [522.5, 793.8, 6, "100% O 1s", "DFT's"]], "BEB_cross_section_Å²": {"10 eV": 0.214, "12 eV": 0.845, "15 eV": 3.46, "20 eV": 10.1, "30 eV": 20.2, "50 eV": 29.0, "70 eV": 31.2, "100 eV": 30.7, "200 eV": 24.8, "500 eV": 14.7, "1000 eV": 8.96}, "its_peak": {"eV": 78, "Å²": 31.3}, "BEB_rate_coefficient_for_Maxwellian_electrons_m³_per_s": {"kT = 2 eV": 6.1e-16, "kT = 3 eV": 5.2e-15, "kT = 5 eV": 3.6e-14, "kT = 10 eV": 2e-13}, "agreement": "Its first level, at 8.57 eV, is 4% above ωB97M-V's vertical ionisation energy. Its peak is 14% above that on Hartree–Fock's levels, and its rate at kT = 3 eV is 32% above theirs."}, "in_ωB97M-V": {"dipole_moment_D": 1.0, "mean_polarisability_Å³": 19.2}, "atoms_in_ωB97X-D3(BJ)_Å": "Si 0.000 0.000 0.000; C -0.184 -2.655 2.303; C 0.998 -1.885 1.712; N 0.794 -1.467 0.326; C 0.983 -2.497 -0.689; C 2.452 -2.822 -0.958; H -1.086 -2.024 2.315; H -0.409 -3.561 1.717; H 0.030 -2.971 3.337; H 1.915 -2.495 1.774; H 1.191 -0.985 2.316; H 0.448 -3.421 -0.399; H 0.509 -2.157 -1.623; H 2.956 -3.197 -0.053; H 2.544 -3.598 -1.735; H 2.993 -1.924 -1.294; C -2.485 -0.884 -0.344; O -1.611 0.015 0.312; H -2.524 -0.684 -1.428; H -3.496 -0.759 0.075; H -2.172 -1.932 -0.190; C 1.392 0.604 -2.210; O 0.139 0.368 -1.592; H 1.274 1.402 -2.960; H 1.749 -0.305 -2.723; H 2.159 0.917 -1.481; C 0.042 2.396 1.179; O 0.656 1.133 0.976; H -0.067 2.945 0.229; H 0.682 2.985 1.854; H -0.955 2.284 1.635", "run_times": ["ωB97X-D3(BJ) relaxations of a neutral species, with its vibrations, and its single points in four functionals and with spin–orbit coupling, and its ions at that structure, its Hartree–Fock orbitals and its dipole in small fields, in PySCF (31 atoms): 2,374 s on 16 vCPUs (Intel Xeon).", "ωB97X-D3(BJ) single points of a neutral and its cation, with the neutral's Hartree–Fock orbitals and G0W0 levels, in PySCF (31 atoms): 485 s on 16 vCPUs (AMD EPYC)."]}